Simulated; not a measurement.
{"formula": "La5InS8", "space_group": "I-4", "property": "spin–orbit splittings at the band edges", "method": {"name": "r²SCAN with spin–orbit coupling", "program": "dft", "known_error": "In our tests on 11 semiconductors with no atom heavier than tellurium, r²SCAN's split-off energies were typically 5% under the measured ones (in Carrier and Wei, arXiv:cond-mat/0403409), while its gaps are usually too narrow, and its spin splittings have had only one test against measurement (Sakano et al., arXiv:1205.3005)."}, "notes": ["The bands, and so the gap, were made self-consistent with spin–orbit coupling, with no atom moved.", "Coordinates of k are in the reciprocal axes of the conventional cell."], "values": {"r²SCAN_gap_without_the_coupling_eV": 1.05, "r²SCAN_gap_with_the_coupling_eV": 1.05, "valence_top_at": "zone-boundary point k = (0.5, 0.5, 0)", "conduction_bottom_at": "Γ", "valence_spin_splitting_meV": 0, "valence_spin_splitting_coefficient_α_eV_Å": 0.06, "conduction_spin_splitting_meV": 0, "conduction_spin_splitting_coefficient_α_eV_Å": "under 0.05"}, "structure": {"cell": {"a": 8.864, "c": 8.732}, "sites": [["La", "2a", 0, 0, 0], ["La", "8g", 0.1342, 0.248, 0.6198], ["In", "2c", 0, 0.5, 0.25], ["S", "8g", 0.0745, 0.3166, 0.9371], ["S", "8g", 0.0768, 0.1645, 0.3015]], "relaxed_in": "r²SCAN", "starting_structure": "a calculated one from the Alexandria database"}, "ground_state": {"method": "r²SCAN", "program": "dft", "energy_above_hull_meV_per_atom": 38, "magnetic_order": "none"}, "notes_on_the_results": {"notes": ["Without the coupling, neither edge is a threefold level that lies clear of the other bands, so no split-off energy is given.", "Spins at the valence edge: the band's two branches lie within 1 meV of each other. Near the zone-boundary point k = (0.5, 0.5, 0) they part by 2αk, with a linear coefficient α of 0.06 eV Å roughly along [1 −3 0] and under 0.05 across it. The spins mix Rashba's pattern with a radial one. Their component along any one axis makes up at most 70% of their squared length, with each direction of k weighted by its splitting squared. The points that are equivalent to it, or nearly, have other axes, and over them all the share is 45%. Rashba's pattern makes up 80% of the spins' squared length, with the same weights.", "Spins at the conduction edge: the band's two branches lie within 1 meV of each other. Near Γ they have no splitting that is linear in k, or one with a coefficient under 0.05 eV Å. The fit gives about 0.008, which is too small to be resolved here.", "The remaining notes are on the crystal's structure and ground state.", "At its size, the gap in r²SCAN is typically 20 to 40% too narrow, by our tests, and can be under half the real one."]}, "run_times": {"this_property": ["r²SCAN+SOC single point with band energies (14 atoms, 3×3×3 k-mesh, with a search for the band edges over many further k-points): 51 s on 16 vCPUs (AMD EPYC)."]}}